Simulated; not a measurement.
{"formula": "ScCrRh4Al2", "space_group": "P4/mmm", "property": "plasma frequency and Fermi velocity", "method": {"name": "r²SCAN", "program": "The DFT code and BoltzTraP2 26.3.1", "known_error": "In our tests on 28 metals, its plasma frequencies missed the measured ones by 13% in the median and were mostly too high, most of all in the magnets Fe and FeSn, at 1.7 and 2.6 times the measured."}, "notes": ["BoltzTraP2 interpolated the bands from 168 irreducible k-points. The sums over the Fermi surface are at 300 K, without spin–orbit coupling, averaged over magnetic domains. The plasma frequency is Drude's, unscreened. All electrons are taken to have one mean free path λ, which isn't calculated. Correlations that make electrons heavier are left out.", "These are the figures of the magnetic order that is given, and can change much with that order.", "The remaining notes are on the crystal's structure and ground state.", "r²SCAN can give a metal moments that are too large, or that the real one lacks, and can choose the wrong order."], "structure": {"cell": {"a": 4.315, "c": 6.08}, "sites": [["Sc", "1a", 0, 0, 0], ["Cr", "1d", 0.5, 0.5, 0.5], ["Rh", "4i", 0, 0.5, 0.2588], ["Al", "1b", 0, 0, 0.5], ["Al", "1c", 0.5, 0.5, 0]], "relaxed_in": "r²SCAN", "starting_structure": "a calculated one from the Open Quantum Materials Database"}, "values": {"plasma_frequency_eV": 1.51, "rms_fermi_velocity_1e5_m_per_s": 1.61, "resistivity_times_mean_free_path_1e-16_ohm_m2": 42.8, "lowest_plasma_frequency_eV": 1.29, "highest_plasma_frequency_eV": 1.62, "resistivity_times_mean_free_path_along_best_axis_1e-16_ohm_m2": 40.4, "resistivity_times_mean_free_path_along_worst_axis_1e-16_ohm_m2": 48.8}, "ground_state": {"method": "r²SCAN", "program": "dft", "energy_above_hull_meV_per_atom": 0, "magnetic_order": "antiferromagnetic"}, "notes_on_the_results": {"notes": ["The plasma frequency is 1.62 eV in the ab plane and 1.29 along c, with a root mean square of 1.51. On their own k-mesh, these sums have 0.48 states per eV and atom at the Fermi level.", "The resistivity times λ is 40.4 × 10⁻¹⁶ Ω m² in the ab plane and 48.8 along c, with a harmonic mean of 42.8."]}, "run_times": {"this_property": ["r²SCAN single point with band energies, 3 runs (16 atoms, 384 k-points, spin-polarised): from 20 s (bands at 64 k-points) to 73 s (bands at 320 k-points) on 16 vCPUs (AMD EPYC), summing to 2.2 min.", "BoltzTraP2, band interpolation and Boltzmann transport, 2 runs (16 atoms, 20 bands): 4 s (64 irreducible k-points) and 6 s (168 irreducible k-points) on 4 vCPUs (AMD EPYC).", "Together these used 35 vCPU-minutes."]}}